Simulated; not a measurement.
{"formula": "MgCoPdO4", "space_group": "Imma", "property": "electronic permittivity and Born charges", "method": {"name": "HSE06 perturbation theory, with the ions held, on the structure from r²SCAN+U (U = 2.3 eV on Co), in its magnetic order", "program": "dft", "known_error": "In our tests of HSE06 on 15 magnetic insulators, beside four in which it gave no value or didn't finish, the electronic permittivity was typically 6% from the measured one, and no crystal's mean error was much over 10%, except in two compounds of Eu, whose values were 20 and 51% too high."}, "notes": ["The indices and the reflectance, at normal incidence, hold well below the gap and above the vibrations, and the polarisability is by Clausius and Mossotti's relation. A single permittivity is a mean over directions, and the single index and the reflectance follow from the mean electronic permittivity. The principal indices are listed lowest first, and the birefringence is their spread.", "Tensors have x along a and y in the plane of a and b, and a Born tensor is that of the atom at its site's listed position, with a row for each direction of the field. An element's sites are numbered in the structure's order.", "The structure's stability wasn't tested in HSE06.", "The remaining notes are on the crystal's structure and ground state.", "In our tests on oxides, the gap in r²SCAN with a U missed measured ones by 0.5 eV on average, and was about as often too wide as too narrow.", "r²SCAN+U can choose the wrong magnetic order, or give one to a crystal that really has none."], "caution": "Some of these results are doubtful; see the notes after them.", "values": {"electronic_permittivity": 5.32, "refractive_index": 2.31, "principal_refractive_indices": [2.041, 2.347, 2.51], "birefringence": 0.469, "reflectance_below_the_gap": 0.156, "electronic_polarisability_Å3_per_formula_unit": 10.9, "electronic_permittivity_tensor": [[4.17, 0, 0], [0, 6.3, 0], [0, 0, 5.51]], "born_charges_e": [{"site": "Mg", "mean": 2.27, "tensor": [[2.64, 0, 0], [0, 1.77, 0], [0, 0, 2.41]]}, {"site": "Co", "mean": 2.07, "tensor": [[2.31, 0, 0.8], [0, 1.95, 0], [1.09, 0, 1.96]]}, {"site": "Pd", "mean": 3.09, "tensor": [[1.45, 0, 0], [0, 4.84, 0.33], [0, 0.23, 2.98]]}, {"site": "O1", "mean": -1.83, "tensor": [[-1.46, 0, 0], [0, -1.45, -0.32], [0, 0.11, -2.6]]}, {"site": "O2", "mean": -1.89, "tensor": [[-1.75, 0, 0.15], [0, -2.84, 0], [0.03, 0, -1.08]]}]}, "structure": {"cell": {"a": 5.886, "b": 6.019, "c": 8.754}, "sites": [["Mg", "4e", 0, 0.25, 0.6429], ["Co", "4c", 0.25, 0.25, 0.25], ["Pd", "4a", 0, 0, 0], ["O", "8h", 0, 0.0167, 0.229], ["O", "8i", 0.2288, 0.25, -0.0001]], "relaxed_in": "r²SCAN+U (U = 2.3 eV on Co)", "starting_structure": "a calculated one from the Alexandria database"}, "ground_state": {"method": "r²SCAN+U", "program": "dft", "energy_above_hull_meV_per_atom": 70, "magnetic_order": "antiferromagnetic"}, "notes_on_the_results": {"notes": ["Where the gap without exact exchange is narrow or closed, as it is here, HSE06's electronic permittivity can be far off."]}, "run_times": {"this_property": ["HSE06 single point (28 atoms, 24 k-points, spin-polarised): 9.4 min on 16 vCPUs (Intel Xeon).", "HSE06 DFPT permittivity and Born charges with their ground state (28 atoms, 24 k-points, further k-points of its own for the field's response, spin-polarised): 33 min on 32 vCPUs (Intel Xeon).", "Together these used 20 vCPU-hours."]}}